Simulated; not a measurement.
{"formula": "BaSr3F8", "space_group": "Pm-3m", "property": "point defect", "of": {"defect": "Ba on Sr's site"}, "method": {"name": "HSE06 supercell at one k-point, with the atoms held where r²SCAN left them after a search in PBEsol, and corrected for its size", "program": "VASP 6.6.1, with our DFT code for the band gap and the permittivities, and pydefect 0.10.1 for the correction"}, "notes": ["An electron that might trap itself beside it wasn't sought.", "The remaining notes are on the crystal's structure and ground state.", "The gap of a halide in r²SCAN is typically 25 to 35% too narrow, by our tests."], "caution": "Some of these results are doubtful; see the notes after them.", "values": {"stable_charges": null, "transition_levels": null}, "structure": {"cell": {"a": 5.894}, "sites": [["Ba", "1a", 0, 0, 0], ["Sr", "3c", 0, 0.5, 0.5], ["F", "8g", 0.2574, 0.2574, 0.2574]], "relaxed_in": "r²SCAN", "starting_structure": "a calculated one from the Alexandria database"}, "ground_state": {"method": "r²SCAN", "program": "our DFT code", "energy_above_hull_meV_per_atom": 14, "magnetic_order": "none"}, "notes_on_the_results": {"notes": ["Charges from +2 to −2 were calculated, in a supercell of 48 atoms whose images lie 10.2 Å apart. There, at one mean-value k-point, away from Γ, VASP relaxed 14 defect structures with PBEsol, and then, with r²SCAN, the best at each charge that the defect held. A relaxation stops, often at its first step in the second functional, once it is predicted to gain under 4 meV more in the first or 8 meV in the second, and that gain is counted. One that runs out of steps may have up to 50 meV left. The size correction (after Kumagai and Oba) uses a static permittivity of 7.0.", "VASP then ran HSE06 on three of the defect's structures and on the perfect cell, with the atoms held. Those are the states that were stable in r²SCAN or might become so, and the hybrid hasn't tested any other charge. The valence-band top is the perfect cell's highest level, moved by r²SCAN's step from its k-point to the true top, and the gap of 8.6 eV is HSE06's by our DFT code.", "Its levels in HSE06 aren't settled, since the study in r²SCAN, with self-interaction taken out, traps a hole on it, and the hybrid binds it less than that study does, and by under 0.6 eV if at all, on a structure from that study.", "Counting from the valence-band top, the study from r²SCAN's energies, in the same gap, has (+1/0) at 1.58 eV; (0/−1) at 8.52 eV. That study's energy at a charge of +1 isn't plain r²SCAN's, whose self-interaction tends to spread a carrier. The trapped hole's energy is taken from its orbital, as calculated in the same structure without that carrier. Not all of that study's levels are settled.", "These further numbers aren't settled. By HSE06's own states, at +1, 0 and −1, (+1/0) lies 0.25 eV above the valence-band top."], "on_the_method": {"known_error": "This sort of defect wasn't checked systematically, but donors' levels deeper than 0.1 eV were 0.3 eV from measured ones on average, and anion vacancies' 0.5 eV."}}, "run_times": {"this_property": ["Our DFT code, r²SCAN single point (12 atoms, 54 k-points): 6 s on 4 vCPUs (AMD EPYC).", "Our DFT code, HSE06 single point (12 atoms, 32 k-points): 12 s on 16 vCPUs (AMD EPYC).", "Our DFT code, r²SCAN single point with band energies (12 atoms, 5×5×5 k-mesh, bands at 4 k-points): 7 s on 4 vCPUs (AMD EPYC).", "Our DFT code, r²SCAN DFPT Γ-point phonons, permittivity and Born charges with their ground state (12 atoms, 54 k-points, further k-points of its own for the field's response): 15 s on 16 vCPUs (AMD EPYC).", "pydefect, finite-size charge corrections, 18 runs: 2 to 3 s each on 4 vCPUs (AMD EPYC), summing to 44 s.", "Its runs, timed or not, include those on the perfect crystal, and the semilocal search for the defect's structures."]}}